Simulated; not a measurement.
{"formula": "CH4MoN2O4", "space_group": "P2/c", "property": "Bader charges", "method": {"name": "r²SCAN+rVV10, with Bader's analysis of the density", "program": "our DFT code", "known_error": "In our tests on over 100 crystals, our DFT code's and VASP's mean charges of an element differed by 0.01 e in the median, and by about 0.3 e at most, in perchlorates, where our DFT code's match a calculation with all the electrons."}, "notes": ["Sites are numbered by element in the order of the structure's list, and are given only where an element's atoms differ by 0.05 e or more.", "A Bader charge is not an oxidation state: in a salt it's usually smaller, and in an alloy it also counts how the atoms share the space.", "Our own script averages the atoms' charges, and gives any maximum of the density on a bond between two like atoms of a non-metal or metalloid to those atoms.", "The remaining notes are on the crystal's structure and ground state.", "The gap in r²SCAN+rVV10 is typically 20 to 30% too narrow, by our tests."], "values": {"mean_charges_e": {"Mo": 2.78, "C": 2.05, "O": -1.05, "N": -1.29, "H": 0.48}, "charges_of_unlike_sites_e": {"O1": -1.11, "O2": -1.31, "O3": -0.89, "O4": -1.08, "O5": -1.31, "O6": -0.92, "O7": -0.88}, "mean_basin_volumes_Å3": {"Mo": 9.4, "C": 3.5, "O": 15.5, "N": 15.2, "H": 3.1}}, "structure": {"cell": {"a": 7.481, "b": 7.325, "c": 12.967, "beta": 91.51}, "sites": [["Mo", "2e", 0, 0.02, 0.25], ["Mo", "4g", 0.3292, 0.2542, 0.6602], ["C", "2f", 0.5, 0.1356, 0.25], ["C", "4g", 0.1742, 0.3098, 0.8997], ["O", "2f", 0.5, 0.6244, 0.25], ["O", "2f", 0.5, 0.9604, 0.25], ["O", "4g", 0.1274, 0.162, 0.3261], ["O", "4g", 0.1625, 0.0595, 0.6479], ["O", "4g", 0.1682, 0.2279, 0.8124], ["O", "4g", 0.205, 0.4433, 0.6263], ["O", "4g", 0.4473, 0.2077, 0.5526], ["N", "4g", 0.1439, 0.2181, 0.9862], ["N", "4g", 0.2111, 0.4874, 0.905], ["N", "4g", 0.4688, 0.2268, 0.1627], ["H", "4g", 0.1498, 0.0806, 0.9859], ["H", "4g", 0.1555, 0.2826, 0.0549], ["H", "4g", 0.2049, 0.4507, 0.4747], ["H", "4g", 0.1886, 0.4329, 0.3424], ["H", "4g", 0.4868, 0.1642, 0.0941], ["H", "4g", 0.4818, 0.3641, 0.1637]], "relaxed_in": "r²SCAN+rVV10", "starting_structure": "a measured one from the Crystallography Open Database"}, "ground_state": {"method": "r²SCAN+rVV10", "program": "our DFT code", "energy_above_hull_meV_per_atom": 21, "magnetic_order": "none"}, "run_times": {"this_property": ["Our DFT code, r²SCAN+rVV10 single point with Bader charges (72 atoms, 60 k-points): 42 s on 16 vCPUs (AMD EPYC)."]}}